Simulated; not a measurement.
{"formula": "HgGa2Se4", "space_group": "I-4", "property": "the band gap in LAK, TASK, mTASK or HLE17, semilocal stand-ins for a hybrid", "method": {"name": "a meta-GGA made for gaps, starting from the crystal as relaxed in r²SCAN+rVV10", "program": "VASP 6.6.1", "settings": {"functional": "HLE17"}, "run_in": "HLE17", "in_general": "Each meta-GGA is self-consistent on the ground state's structure and magnetic order, without spin–orbit coupling. In our tests against measured gaps, mean errors for s–p semiconductors and wide-gap insulators were: TASK +0.1 and −0.5 eV, mTASK +0.4 and +0.5, LAK −0.2 and −2.4, HLE17 −0.3 and −1.7, and r²SCAN −0.6 and −2.5. All were low for oxides with empty d shells, and TASK averaged −0.7 in oxides and fluorides. VASP gives the levels, and our own scripts find the band edges. Any check in GPAW calls Libxc through a wrapper of our own for LAK and HLE17, and makes some of its PAW files afresh.", "caveats": ["HLE17's authors scaled its exchange and correlation empirically, partly to match semiconductors' measured band gaps, and this crystal may have been among those used."]}, "structure": {"cell": {"a": 5.756, "c": 10.782}, "sites": [["Hg", "2a", 0, 0, 0], ["Ga", "2b", 0, 0, 0.5], ["Ga", "2c", 0, 0.5, 0.25], ["Se", "8g", 0.2227, 0.24, 0.64]], "relaxed_in": "r²SCAN+rVV10", "starting_structure": "a calculated one from the Materials Project"}, "values": {"band_gap_in_HLE17_in_eV": 1.55, "excess_of_the_least_direct_gap_over_the_band_gap_in_HLE17_in_eV": 0}, "notes_on_the_results": {"notes": ["Band gap in HLE17, by VASP, on the structure that r²SCAN+rVV10 gave: 1.55 eV, direct, at Γ.", "Band gap in r²SCAN+rVV10 itself, by our DFT code in the ground state: 1.41 eV, direct, at Γ."]}, "run_times": {"this_calculation": ["VASP, HLE17 ground state and band-edge search (7 atoms, 4×4×4 k-mesh): 1.7 min on 16 vCPUs (Intel Xeon)."]}}